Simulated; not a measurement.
{"formula": "Ti2Fe2Ir2InGa", "space_group": "P-4m2", "property": "magnetocrystalline anisotropy and orbital moments", "method": {"name": "r²SCAN with spin–orbit coupling, in the projected form, by second variation, summed by tetrahedra, without the spins' canting", "program": "dft", "known_error": "On 20 ferromagnetic metals in our tests, given their measured structures and orders, it had the measured easy direction for 16 and the anisotropy constant within a factor of two for 10, but another order can reverse its sign. r²SCAN has no unique form for spins that can tilt. On 60 random magnets with small cells, in the DFT code but with smearing, older PAW data and coarser k-meshes, the spin–orbit part in its multicollinear form, which we trust less, differed from the projected form's by a median of 21%, and had the other sign for 6."}, "notes": ["In the calculated order, spins are opposed in all of the Fe–Fe pairs at 4.25 Å and in none at 4.37 Å. The real crystal's pattern can be another.", "With so heavy an element, second variation can be a third off a self-consistent result.", "The anisotropy is for 0 K, and includes the dipolar energy. We haven't tested the orbital moments against measurements.", "The remaining notes are on the crystal's structure and ground state.", "r²SCAN puts the magnetic metals Cr, Fe and Co too low in energy beside many of their compounds, so one that has been made can seem unstable, most of all where that element is among its competing phases.", "r²SCAN can give a metal moments that are too large, or that the real one lacks, and can choose the wrong order."], "structure": {"cell": {"a": 4.373, "c": 6.115}, "sites": [["Ti", "1a", 0, 0, 0], ["Ti", "1c", 0.5, 0.5, 0.5], ["Fe", "2g", 0, 0.5, 0.262], ["Ir", "2g", 0, 0.5, 0.7324], ["In", "1b", 0.5, 0.5, 0], ["Ga", "1d", 0, 0, 0.5]], "relaxed_in": "r²SCAN", "starting_structure": "a calculated one from the Open Quantum Materials Database"}, "values": {"anisotropy_constant_MJ_per_m3": -2.86, "anisotropy_energy_meV_per_magnetic_atom": -1.0, "easy_plane_at_right_angles_to": "c", "direction_is_clear_of_the_k_point_error": true, "orbital_moments_μB": {"spins along c": {"Fe": 0.063, "Ir": 0.025}, "spins along a": {"Fe": 0.073, "Ir": 0.009}}}, "ground_state": {"method": "r²SCAN", "program": "dft", "energy_above_hull_meV_per_atom": 97, "magnetic_order": "antiferromagnetic"}, "notes_on_the_results": {"notes": ["Spin–orbit coupling is added to the collinear state by second variation. In r²SCAN the spin moments within atomic spheres are Fe ±2.61, Ir ±0.10 μB.", "The spins lie in the plane at right angles to c. Along c they cost 1.04 meV per magnetic atom more, so K = −2.86 MJ/m³, to within about 0.14 from the k-points and how they are summed.", "In meV per magnetic atom, the energy along a less that along c is made of −1.04 from spin–orbit coupling in second variation with smearing, +0.02 from removing the smearing and −0.02 from the dipolar fields between the atoms (without a sample's shape). Half the change in each element's spin–orbit energy is Ti +0.01, Fe −0.12, Ir −0.89, In +0.08, Ga +0.00. That splits what two elements cause together equally between them, and would add up to the first part if second order were exact.", "Orbital moments are means over a site's atoms, projected on orthogonalised (Löwdin) atomic orbitals, in second variation, and positive where parallel to the atom's spin.", "The dipolar part is summed over the spin density of the run without spin–orbit coupling. It leaves out each atom's field on itself, taking an atom to be all the points that lie nearest to it.", "In its projected form, r²SCAN sees the spin density only along the direction that is being tested, so a tilt of the spins away from that direction has no exchange field. Symmetry lets the spins cant when they lie along some of these directions. The projected form leaves out the energy of that canting, which can exceed the whole anisotropy, and reverse its sign.", "The finest k-mesh has 3,456 points. The directions' energies are summed on it by tetrahedra, which have no smearing but converge more slowly with the k-mesh. The density, the spin and orbital moments and the elements' shares have a Gaussian smearing of 0.1 eV. The PAW data and the cutoff, of 627 eV, are the defaults of the DFT code."]}, "run_times": {"this_property": ["r²SCAN single point (8 atoms, 432 k-points, spin-polarised): 53 s on 4 vCPUs (Intel Xeon).", "NumPy and SciPy, dipolar sum over the spin density: 4 s on 4 vCPUs (Intel Xeon).", "r²SCAN single point with force-theorem magnetic anisotropy, continued from the converged state (8 atoms, 432 k-points, 3,456-point k-mesh for the non-self-consistent bands, spin-polarised): 8.1 min on 4 vCPUs (Intel Xeon).", "Together these used 36 vCPU-minutes."]}}